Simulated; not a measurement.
{"formula": "Ga7AlO12", "space_group": "P-1", "property": "quasiparticle band gap", "method": {"name": "G₀W₀ from r²SCAN, without phonons or spin–orbit coupling, but for the values that name the coupling", "program": "dft", "known_error": "In our tests on 25 oxides such as SnO₂, CaO and LaAlO₃, G₀W₀ from r²SCAN missed 12 measured band gaps by 0.4 eV on average, either way, and lay 0.3 above 13 edges of absorption."}, "notes": ["Whether the gap is direct is left open, since the calculated cell is nearly 4 copies of a smaller one, whose bands it folds together.", "For the gap with spin–orbit coupling, each band edge is moved as the coupling moves it in r²SCAN.", "Excitons absorb light below this gap: by some tens of meV in a covalent semiconductor, by up to several tenths of an eV in an oxide, and by 1 to 4 eV where molecular ions or separate groups, such as NO₂⁻ or VO₄³⁻, hold them.", "The DFT code gives the quasiparticle levels, and our own scripts extrapolate them in plane waves and k-points and interpolate them onto a denser mesh of k-points."], "structure": {"cell": {"a": 7.48, "b": 7.593, "c": 8.363, "alpha": 72.73, "beta": 75.3, "gamma": 67.4}, "sites": [["Ga", "2i", 0.0273, 0.291, 0.2881], ["Ga", "2i", 0.0935, 0.0899, 0.7048], ["Ga", "2i", 0.1635, 0.6586, 0.0444], ["Ga", "2i", 0.2259, 0.4576, 0.4614], ["Ga", "2i", 0.2768, 0.0415, 0.0368], ["Ga", "2i", 0.3427, 0.8434, 0.4545], ["Ga", "2i", 0.4102, 0.4113, 0.7969], ["Al", "2i", 0.4709, 0.21, 0.2102], ["O", "2i", 0.0376, 0.3103, 0.5267], ["O", "2i", 0.0516, 0.276, 0.0557], ["O", "2i", 0.1235, 0.8831, 0.618], ["O", "2i", 0.1249, 0.8677, 0.1315], ["O", "2i", 0.197, 0.4721, 0.6954], ["O", "2i", 0.2207, 0.4358, 0.2195], ["O", "2i", 0.2924, 0.0622, 0.2753], ["O", "2i", 0.3099, 0.0189, 0.8047], ["O", "2i", 0.3752, 0.6338, 0.3697], ["O", "2i", 0.3802, 0.6229, 0.878], ["O", "2i", 0.4496, 0.2231, 0.4359], ["O", "2i", 0.4619, 0.1936, 0.9779]], "relaxed_in": "r²SCAN", "starting_structure": "an ordered model of a disordered alloy, made by putting other elements into a structure from the Materials Project or the Crystallography Open Database and relaxing it with the learned potential PET-OMat"}, "values": {"band_gap_eV": 5.17, "gap_type": null, "least_direct_gap_eV": null, "numerical_error_eV": 0.08, "quasiparticle_weight_at_valence_top": 0.79, "quasiparticle_weight_at_conduction_bottom": 0.85, "gap_between_the_same_states_in_r²SCAN_eV": 3.23, "gap_between_the_same_states_with_bare_exchange_eV": 13.1, "band_gap_with_spin_orbit_eV": 5.17}, "ground_state": {"method": "r²SCAN", "program": "dft", "energy_above_hull_meV_per_atom": 2, "band_gap_eV": 3.23, "magnetic_order": "none"}, "notes_on_the_results": {"notes": ["On 18 k-points, with the screening and the empty bands cut off at 100 eV, G₀W₀'s gap is an unconverged 4.78 eV. Extrapolating the mesh, from 8 and 18 points, changes that by −0.01 eV. Extrapolating the basis, by runs with harder PAW files and cutoffs of up to 260 eV on a coarser mesh, and by a remainder that is fitted to higher cutoffs in small cells, changes it by +0.39 eV. An edge lies between the mesh's points, where the correction is interpolated. The numerical error is about ±0.08 eV, mostly from the basis.", "Spin–orbit coupling changes r²SCAN's gap by under 0.02 eV."]}, "run_times": {"this_property": ["G₀W₀@r²SCAN quasiparticle energies with their ground state, 2 runs (40 atoms): 43 s (2×2×2 k-mesh, 1,105 bands, 100 eV screening cutoff) and 56 s (2 k-points, 2,220 bands, 165 eV screening cutoff) on 16 vCPUs (AMD EPYC).", "G₀W₀@r²SCAN quasiparticle energies with their ground state, 2 runs (40 atoms): 67 s (18 k-points, 1,105 bands, 100 eV screening cutoff) and 87 s (2 k-points, 4,166 bands, 260 eV screening cutoff) on 60 vCPUs (Intel Xeon).", "G₀W₀@r²SCAN quasiparticle energies with their ground state, 2 runs (40 atoms, 2 k-points): 34 s (1,105 bands, 100 eV screening cutoff) and 77 s (1,240 bands, 105 eV screening cutoff) on 4 vCPUs (AMD EPYC).", "r²SCAN single point with band energies, 2 runs (40 atoms, 3×3×3 k-mesh): 10 s (bands at 8 k-points) and 13 s (bands at 2 k-points) on 16 vCPUs (AMD EPYC).", "r²SCAN+SOC single point with band energies (40 atoms, 3×3×3 k-mesh, with a search for the band edges over many further k-points): 52 s on 16 vCPUs (AMD EPYC).", "Together these used 3.5 vCPU-hours."]}}